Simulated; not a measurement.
{"formula": "CaB3O4(OH)3·H2O", "space_group": "P2_1/c", "property": "electric field gradients and quadrupole couplings", "method": {"name": "r²SCAN", "program": "dft", "known_error": "In our tests on 74 crystals, 83 quadrupole couplings of various elements lay typically 10% from the measured ones, and within 25% four times in five, though small ones can be far off."}, "notes": ["The gradients are for atoms at rest. Vzz is the tensor's principal value of largest size. A coupling is the size of eQVzz/h, for the isotope's tabulated quadrupole moment Q (Stone, IAEA, INDC(NDS)-0833, 2021). A site's number counts its element's sites in the structure's order.", "Our tests had no ²H. Where water or a CH₃, NH₃ or NH₄ group turns, a measured coupling is an average, and can be far smaller.", "The remaining notes are on the crystal's structure and ground state.", "The gap in r²SCAN is typically 20 to 30% too narrow, by our tests."], "caution": "Some of these results are doubtful; see the notes after them.", "values": {"sites": {"Ca": {"Vzz_1e21_V_per_m2": 3.04, "asymmetry": 0.27, "isotope": "43Ca", "quadrupole_coupling_size_MHz": 3.0, "highest_NQR_line_MHz": 0.638}, "H1": {"Vzz_1e21_V_per_m2": 4.15, "asymmetry": 0.06, "isotope": "2H", "quadrupole_coupling_size_MHz": 0.287, "highest_NQR_line_MHz": 0.22}, "H2": {"Vzz_1e21_V_per_m2": 3.23, "asymmetry": 0.08, "isotope": "2H", "quadrupole_coupling_size_MHz": 0.223, "highest_NQR_line_MHz": 0.172}, "H3": {"Vzz_1e21_V_per_m2": 3.88, "asymmetry": 0.11, "isotope": "2H", "quadrupole_coupling_size_MHz": 0.268, "highest_NQR_line_MHz": 0.209}, "H4": {"Vzz_1e21_V_per_m2": 3.16, "asymmetry": 0.11, "isotope": "2H", "quadrupole_coupling_size_MHz": 0.218, "highest_NQR_line_MHz": 0.169}, "H5": {"Vzz_1e21_V_per_m2": 3.33, "asymmetry": 0.13, "isotope": "2H", "quadrupole_coupling_size_MHz": 0.23, "highest_NQR_line_MHz": 0.18}, "B1": {"Vzz_1e21_V_per_m2": -0.31, "asymmetry": 0.56, "Vzz_axis": "at 30° to its shortest bond (to O)", "isotope": "11B", "quadrupole_coupling_size_MHz": 0.306, "highest_NQR_line_MHz": 0.161}, "B2": {"Vzz_1e21_V_per_m2": 2.49, "asymmetry": 0.03, "Vzz_axis": "at 89° to its shortest bond (to O)", "isotope": "11B", "quadrupole_coupling_size_MHz": 2.44, "highest_NQR_line_MHz": 1.22}, "B3": {"Vzz_1e21_V_per_m2": -0.52, "asymmetry": 0.54, "Vzz_axis": "at 29° to its shortest bond (to O)", "isotope": "11B", "quadrupole_coupling_size_MHz": 0.51, "highest_NQR_line_MHz": 0.267}, "O1": {"Vzz_1e21_V_per_m2": 8.08, "asymmetry": 0.55, "isotope": "17O", "quadrupole_coupling_size_MHz": 5.0, "highest_NQR_line_MHz": 1.43}, "O2": {"Vzz_1e21_V_per_m2": 12.7, "asymmetry": 0.67, "isotope": "17O", "quadrupole_coupling_size_MHz": 7.84, "highest_NQR_line_MHz": 2.19}, "O3": {"Vzz_1e21_V_per_m2": 9.53, "asymmetry": 0.17, "isotope": "17O", "quadrupole_coupling_size_MHz": 5.9, "highest_NQR_line_MHz": 1.76}, "O4": {"Vzz_1e21_V_per_m2": 10.5, "asymmetry": 0.82, "isotope": "17O", "quadrupole_coupling_size_MHz": 6.52, "highest_NQR_line_MHz": 1.78}, "O5": {"Vzz_1e21_V_per_m2": 8.47, "asymmetry": 0.97, "isotope": "17O", "quadrupole_coupling_size_MHz": 5.25, "highest_NQR_line_MHz": 1.39}, "O6": {"Vzz_1e21_V_per_m2": 7.39, "asymmetry": 0.23, "isotope": "17O", "quadrupole_coupling_size_MHz": 4.57, "highest_NQR_line_MHz": 1.36}, "O7": {"Vzz_1e21_V_per_m2": -14.3, "asymmetry": 0.82, "isotope": "17O", "quadrupole_coupling_size_MHz": 8.87, "highest_NQR_line_MHz": 2.42}, "O8": {"Vzz_1e21_V_per_m2": 10.7, "asymmetry": 0.87, "isotope": "17O", "quadrupole_coupling_size_MHz": 6.63, "highest_NQR_line_MHz": 1.79}}}, "structure": {"cell": {"a": 6.054, "b": 11.251, "c": 8.78, "beta": 111.47}, "sites": [["Ca", "4e", 0.2332, 0.2058, 0.1335], ["H", "4e", 0.1785, 0.6058, 0.2983], ["H", "4e", 0.2077, 0.031, 0.5803], ["H", "4e", 0.2843, 0.527, 0.5175], ["H", "4e", 0.3627, 0.0781, 0.4144], ["H", "4e", 0.4823, 0.0305, 0.8206], ["B", "4e", 0.0077, 0.0533, 0.7229], ["B", "4e", 0.1858, 0.7105, 0.6682], ["B", "4e", 0.336, 0.6693, 0.9652], ["O", "4e", 0.0137, 0.1464, 0.8442], ["O", "4e", 0.0409, 0.5646, 0.3022], ["O", "4e", 0.1853, 0.7458, 0.0236], ["O", "4e", 0.2103, 0.081, 0.6728], ["O", "4e", 0.2203, 0.5553, 0.9142], ["O", "4e", 0.3585, 0.7321, 0.8175], ["O", "4e", 0.3795, 0.017, 0.1144], ["O", "4e", 0.4266, 0.1586, 0.4137]], "relaxed_in": "r²SCAN", "starting_structure": "a calculated one from the Materials Project"}, "ground_state": {"method": "r²SCAN", "program": "dft", "energy_above_hull_meV_per_atom": 3, "magnetic_order": "none"}, "notes_on_the_results": {"notes": ["By Löwdin's projections, B1's p orbital along the axis of Vzz holds 0.59 electrons, and the two across it 0.58 each on average; B2's p orbital along the axis of Vzz holds 0.54 electrons, and the two across it 0.62 each on average; B3's p orbital along the axis of Vzz holds 0.59 electrons, and the two across it 0.58 each on average. These counts move charge from anions to cations, so they compare only between sites with like neighbours, and to about 0.03 electron. In our tests an imbalance of under 0.2 electron followed the gradient poorly.", "Where the asymmetry is near 1, Vzz's sign and axis say little."]}, "run_times": {"this_property": ["r²SCAN single point with electric field gradients (68 atoms, 90 k-points): 26 s on 16 vCPUs (AMD EPYC).", "r²SCAN single point (68 atoms, 90 k-points): 47 s on 16 vCPUs (AMD EPYC).", "Together these used 19 vCPU-minutes."]}}